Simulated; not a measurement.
{"formula": "La2Zn3Ga5", "space_group": "P-4m2", "property": "optical response and colour of a metal", "method": {"name": "r²SCAN", "program": "dft", "known_error": "In our tests on 21 metals, its reflectance near 633 nm missed the measured one by 4 percentage points in the median, but by 19 to 28 in copper, TiN and AuAl₂, and in an earlier test by 38 in VN."}, "notes": ["The spectrum is that of independent particles, without local fields or spin–orbit coupling. The free electrons' damping isn't calculated, but taken as 0.1 eV. The transitions between bands are smeared by 0.1 eV, and their lifetimes, which would smooth peaks and dips, are left out.", "A reflectance is a flat surface's at normal incidence, and the colour is that of its mirror reflection in daylight. They and ε are means over polarisations. The film is free-standing and has that mean ε, and the sunlight is AM1.5G. The sphere is far smaller than the wavelength, and a value for a range is a mean over photon energy.", "r²SCAN misplaces the f levels of La, so the transitions from or to them are unreliable.", "The lowest plasmon is taken as the first energy at which ε₁ rises through zero with an ε₂ under 2, or under 5 if that zero is sharp. The strongest peak of energy loss can lie far higher. Over 8 eV ε₁ often grazes zero, so the plasmon can be many eV wide, and another zero could have counted. Its energy hasn't been tested against measurement."], "structure": {"cell": {"a": 4.342, "c": 10.449}, "sites": [["La", "2g", 0, 0.5, 0.2477], ["Zn", "1a", 0, 0, 0], ["Zn", "2g", 0, 0.5, 0.8738], ["Ga", "1b", 0.5, 0.5, 0], ["Ga", "1c", 0.5, 0.5, 0.5], ["Ga", "1d", 0, 0, 0.5], ["Ga", "2g", 0, 0.5, 0.6384]], "relaxed_in": "r²SCAN", "starting_structure": "a calculated one from the Alexandria database"}, "values": {"unscreened_plasma_energy_of_free_electrons_eV": 3.72, "least_unscreened_plasma_energy_over_polarisations_eV": 2.97, "polarisation_of_plasmon_and_onset": "across c", "lowest_plasmon_eV": 13.23, "interband_onset_eV": null, "reflectance_percent": {"450 nm": 60, "550 nm": 62, "633 nm": 62, "650 nm": 62}, "permittivity_at_633_nm": {"ε1": -4.6, "ε2": 29}, "interband_ε2": {"0.5 eV": 89, "0.75 eV": 58, "1 eV": 42, "1.25 eV": 35, "1.5 eV": 36, "2 eV": 28, "3 eV": 17, "5 eV": 6.9}, "plasmonic_quality_−ε1/ε2_at_633_nm": 0.16, "colour_CIELAB": {"L*": 83, "a*": 1, "b*": 2, "C*": 2}, "sunlight_absorbed_by_an_opaque_piece_percent": 36, "daylight_through_a_10_nm_film_percent": 17, "width_of_hyperbolic_range_eV": 0.0, "absorption_of_a_small_sphere_in_water_um2_per_um3": {"400 to 700 nm": 12, "700 to 1350 nm": 4.0}, "mean_interband_ε2_from_800_to_2500_nm": 47}, "ground_state": {"method": "r²SCAN", "program": "dft", "energy_above_hull_meV_per_atom": 30, "magnetic_order": "none"}, "notes_on_the_results": {"notes": ["The free electrons' plasma energy is 3.72 eV (4.0 across c and 3.0 along c). The plasmon is given for light polarised across c, where the crystal conducts best. That polarisation's ε₁ first rises through zero at 1.28 eV, but with an ε₂ of 34 that is too damped to count as a plasmon. The lowest zero that is sharp, or has little loss, is the plasmon at 13.23 eV.", "For light polarised across c, the ε₂ of the transitions between bands is already over 1 at 0.3 eV, the lowest energy that is looked at, so no onset is given. A clear window, in which it stays under 1 just above the plasmon, is looked for only where the plasmon lies under 5 eV.", "At 633 nm, depending on the polarisation, it reflects 64% across c and 58% along c, a contrast of 6 points.", "The absorption of a small sphere of it in water has no strong, clear peak between 0.5 and 5 eV, but rises to 73 μm² per μm³ by 5 eV. The sphere's plasmon needs ε₁ near −3.5 and a small ε₂.", "From 1.29 eV to 1.52 eV, ε₁ is negative for one polarisation and positive for another. But to count as hyperbolic it has to be larger in size than ε₂ in both, and no such range is 0.05 eV wide. Within that stretch it comes nearest at 1.40 eV, where ε is 3.5 + 36i across c and −4.5 + 35i along c.", "The remaining notes are on the crystal's structure and ground state.", "Another structure of this formula, one from Alexandria in space group Ibam, lies 30 meV per atom below the crystal."]}, "run_times": {"this_property": ["r²SCAN single point with independent-particle optics (10 atoms, 294 k-points, 147-point k-mesh for the optics, 143 bands, k·p interpolation between the k-points): 1.7 min on 4 vCPUs (Intel Xeon)."]}}